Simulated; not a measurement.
{"formula": "La2Si2O7", "space_group": "P1", "property": "point defect", "of": {"defect": "As on Si's site", "site": ["Si", "1a", 0.4614, 0.8725, 0.0539]}, "method": {"name": "r²SCAN supercell at one k-point, searched from several starting structures in PBEsol, relaxed in VASP, given its energies by single points in our DFT code, corrected for its size, and set against HSE06's band edges", "program": "VASP 6.6.1 for the supercells' structures, with our DFT code for their energies, our DFT code for the band edges and the permittivity, and pydefect 0.10.1 for the correction", "known_error": "Twenty donors' levels were 0.15 eV from measured ones on average, but the seven deeper than 0.1 eV were 0.4 off and the worst 1.4; formation energies were 0.5 eV off for Schottky and Frenkel pairs, nearly all in halides, and a like calculation of neutral oxygen vacancies was 0.8 eV off. All those tests but the oxygen vacancies' had VASP's energies for the supercells, and not our DFT code's. The cells weren't relaxed again in our DFT code, which would usually change the energies only slightly. A capture's relaxation and emission peak are more sensitive to that."}, "notes": ["The remaining notes are on the crystal's structure and ground state.", "The gap in r²SCAN is typically 20 to 30% too narrow, by our tests."], "caution": "Some of these results are doubtful; see the notes after them.", "structure": {"cell": {"a": 6.768, "b": 6.952, "c": 6.988, "alpha": 63.68, "beta": 88.03, "gamma": 88.82}, "sites": [["La", "1a", 0, 0, 0], ["La", "1a", 0.0624, 0.5271, 0.481], ["La", "1a", 0.3081, 0.003, 0.4921], ["La", "1a", 0.5745, 0.4412, 0.8538], ["Si", "1a", 0.1111, 0.4818, 0.9661], ["Si", "1a", 0.4614, 0.8725, 0.0539], ["Si", "1a", 0.5766, 0.4371, 0.3561], ["Si", "1a", 0.8082, 0.0183, 0.497], ["O", "1a", 0.0267, 0.6077, 0.0987], ["O", "1a", 0.2397, 0.6227, 0.7421], ["O", "1a", 0.2565, 0.2794, 0.0967], ["O", "1a", 0.3138, 0.9631, 0.857], ["O", "1a", 0.3205, 0.8202, 0.2652], ["O", "1a", 0.3667, 0.3552, 0.4779], ["O", "1a", 0.5556, 0.6257, 0.107], ["O", "1a", 0.6385, 0.0407, 0.01], ["O", "1a", 0.6437, 0.8488, 0.6441], ["O", "1a", 0.6755, 0.2317, 0.3233], ["O", "1a", 0.7085, 0.5079, 0.4982], ["O", "1a", 0.9316, 0.3906, 0.874], ["O", "1a", 0.9541, 0.9165, 0.3747], ["O", "1a", 0.9636, 0.1155, 0.6073]], "relaxed_in": "r²SCAN", "starting_structure": "a guess, made by putting other elements into another crystal's structure, and relaxing or resizing it with learned potentials"}, "values": {"host_band_gap_eV": 6.16, "stable_charges": [1, -1, -3], "transition_levels": [{"charges": "+1/-1", "above_valence_band_eV": 3.56, "below_conduction_band_eV": 2.6}, {"charges": "-1/-3", "above_valence_band_eV": 5.82, "below_conduction_band_eV": 0.34}], "formation_energy_with_fermi_level_at_valence_band_top_eV": {"+1": -2.47, "0": 1.71, "-1": 4.65, "-2": 10.66, "-3": 16.3}, "formation_energy_with_fermi_level_in_mid_gap_eV": 0.61, "growth_for_these_energies": {"favours_the_defect": "most", "chemical_potentials_from_elements_at_0_K_eV": {"As": 0.0, "Si": -4.62}, "in_equilibrium_with": ["solid LaAsO₃ from the Materials Project", "solid LaAsO₄ from the Materials Project"]}, "capture_of_a_carrier": {"charge_before": -3, "captures": "hole", "zero_phonon_line_eV": 5.63, "relaxation_energy_eV": 1.4, "mean_phonon_energy_meV": 42, "huang_rhys_factor": 33.3, "classical_barrier_to_nonradiative_capture_eV": 3.18, "emission_peak_if_radiative_eV": 4.23, "emission_width_at_300_K_eV": 0.7}}, "ground_state": {"method": "r²SCAN", "program": "our DFT code", "energy_above_hull_meV_per_atom": 18, "magnetic_order": "none"}, "notes_on_the_results": {"notes": ["Charges from +1 to −3 were calculated, in a supercell of 66 atoms whose images lie 9.6 Å apart. There, at one mean-value k-point, away from Γ, VASP relaxed 22 defect structures with PBEsol, and then, with r²SCAN, the best at each charge that the defect held. A relaxation stops, often at its first step in the second functional, once it is predicted to gain under 4 meV more in the first or 8 meV in the second, and that gain is counted. One that runs out of steps may have up to 50 meV left. The size correction (after Kumagai and Oba) uses a static permittivity of 11.5 to 14.9 by axis. Of three sites it is on the one that is lowest at a charge of +1, by 0.15 and 0.63 eV in PBEsol. Its other charges were started only there, and on another site its levels may differ. Of the four sites that Si has, only three were calculated.", "Aligned by the mean electrostatic potential, HSE06's valence-band top lies 0.78 eV below r²SCAN's, and its conduction-band bottom 0.36 eV above r²SCAN's, whose gap is 5.02 eV with the supercell's settings. Unless it is said below, a deep level stays put while those edges move, so its depth changes by that edge's shift.", "The formation energies and levels are from single points in our DFT code with r²SCAN, at the same k-point, on the structures that VASP relaxed: the perfect cell's and the defect's at charges of +1, 0, −1, −2 and −3. The elements' energies are our DFT code's too, as the chemical potentials are. The structures, the spins, the orbitals that decide which states count and the relaxation that follows a capture are VASP's. So are r²SCAN's own gap and band edges above, and the energy by which the perfect crystal traps a carrier, which therefore compares only roughly with the energies here.", "The level (+1/−1) takes more than one electron at once (negative U), and there the charge 0 lies 0.62 eV higher. The level (−1/−3) takes more than one electron at once (negative U), and there the charge −2 lies 0.19 eV higher.", "At a charge of +1, it has 4 O at 1.67 to 1.76 Å, where Si had 4 O at 1.61 to 1.70 Å. At a charge of −1, it has 3 O at 1.75 to 2.01 Å, where Si had 4 O at 1.61 to 1.70 Å (of which 1 O is now 2.35 Å away), and lies 0.4 Å off the site, and one O atom has moved 1.7 Å off its site. At a charge of −3, it has 2 O at 1.87 to 1.97 Å, where Si had 4 O at 1.61 to 1.70 Å (of which 2 O are now 2.41 to 2.72 Å away), and lies 0.8 Å off the site, and one O atom has moved 1.8 Å off its site.", "At a charge of −3 the defect can capture a hole from the valence-band top, which frees 5.63 eV. The atoms then move, by 4.3 amu^½ Å in mass-weighted distance, and give 1.40 eV to phonons, so the emission peaks at 4.23 eV. Of that relaxation, 0.43 eV is the correction for the cell's size, mostly for the ions' polarisation beyond it. The motion and its forces are only those within the cell. By the forces that set off that motion, the phonons' mean energy is 42 meV, and so the Huang–Rhys factor is 33. That makes the band 0.57 eV wide at half its height in the cold, and 0.70 eV at 300 K. The two states' parabolas cross 3.2 eV up, which is the classical barrier to capture without light. Any error in HSE06's gap passes into these energies. This capture is at the level (−2/−3), 5.63 eV above the valence-band top and 0.53 eV below the conduction-band bottom. That isn't among the levels above, since the state at a charge of −2 misses being stable by 0.19 eV where it comes nearest. In that state, with one unpaired electron and 69% of the atoms' spin on one La, one As and one O, it has 3 O at 1.83 to 1.92 Å, where Si had 4 O at 1.61 to 1.70 Å (of which 1 O is now 2.44 Å away), and lies 0.7 Å off the site, and one O atom has moved 1.7 Å off its site. Stiff modes rule the phonons' mean energy, so the Huang–Rhys factor is a lower bound. The hole is taken from its band's edge, though by this method it first traps itself in this crystal, by 1.00 eV, which would lower the zero-phonon line by as much. In our tests in GaN, this method's emission peaks were 0.15 to 0.9 eV too low.", "Much of the conduction-band bottom lies on La, whose 4f levels r²SCAN misplaces, so the defect's levels are less sure than usual.", "O₂ is taken as no richer than at 1000 K and 1 bar, and all else is at 0 K. With the Fermi level less than 2.47 eV above the valence-band top, or less than 1.51 eV below the conduction-band bottom, its energy is below zero, so it would form until it had pushed the Fermi level back.", "The level (−1/−3) lies inside r²SCAN's own conduction band, and would leave the gap if it moved with that edge to HSE06's. Only the nearest neighbours are listed, so longer bonds may be left out. HSE06 often makes so wide a gap too narrow, by a few tenths of an eV or, in the widest, by over 2 eV, so levels may lie further from one edge or both than is given, and one just inside the true gap may be missed. The edges' error also passes into the formation energies of charged states, and of those with a shallow or localised carrier.", "The remaining notes are on the crystal's structure and ground state.", "The crystal lies 18 meV per atom above another structure of this formula, in space group P4_1."]}, "run_times": {"this_property": ["Our DFT code, r²SCAN single point (22 atoms, 36 k-points): 34 s on 4 vCPUs (Intel Xeon).", "Our DFT code, HSE06 single point with band energies (22 atoms, 3×3×3 k-mesh, bands at 2 k-points): 97 s on 16 vCPUs (AMD EPYC).", "Our DFT code, r²SCAN single point with band energies (22 atoms, 72 k-points, bands at 4 k-points): 18 s on 16 vCPUs (Intel Xeon).", "Our DFT code, r²SCAN DFPT Γ-point phonons, permittivity and Born charges with their ground state (22 atoms, 36 k-points, further k-points of its own for the field's response): 75 s on 16 vCPUs (AMD EPYC).", "pydefect, finite-size charge corrections, 25 runs: 2 to 3 s each on 4 vCPUs, summing to 55 s.", "Our DFT code, r²SCAN single point, 6 runs (66 atoms, 1 k-point): from 19 s (charged cell) to 39 s (spin-polarised, charged cell) on 4 vCPUs (Intel Xeon), summing to 2.7 min.", "Its runs, timed or not, include those on the perfect crystal, and any on an element, but not those behind its hull of competing phases."]}}